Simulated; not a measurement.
{"formula": "Ba2Ca3Mg2", "space_group": "Cmmm", "property": "relaxed structure and formation energy", "method": {"name": "r²SCAN", "program": "dft", "known_error": "On alloys and other crystals with few anions or none in our tests, it missed measured formation enthalpies by 0.05 eV per atom and volumes by 1.5% on average. Its competing phases and elements may have used any of our builds. Put on one zero, their energies agreed within 0.13 meV per atom in nine of ten, but about one magnetic run in fifty ended in another state."}, "notes": ["A learned potential took the relaxation's first steps, and DFT finished it. No distortion of lower symmetry was looked for, except any that an order of spins or orbitals brings, so the crystal may be unstable against one.", "The states at the Fermi level are averaged over about 0.1 eV.", "A label such as Ca1 counts that element's sites, in the structure's order.", "Our list of phases has no other structure of this formula, so none was compared."], "structure": {"cell": {"a": 4.269, "b": 34.358, "c": 4.09}, "sites": [["Ba", "4i", 0, 0.1922, 0], ["Ca", "2c", 0.5, 0, 0.5], ["Ca", "4i", 0, 0.0729, 0], ["Mg", "4j", 0, 0.3774, 0.5]], "relaxed_in": "r²SCAN", "before_relaxation": {"source": "a calculated one from the Alexandria database", "space_group": "Cmmm", "cell": {"a": 4.278, "b": 33.927, "c": 4.074}, "sites": [["Ba", "4i", 0, 0.1922, 0], ["Ca", "2c", 0.5, 0, 0.5], ["Ca", "4i", 0, 0.0725, 0], ["Mg", "4j", 0, 0.377, 0.5]]}}, "values": {"formation_energy_eV_per_atom": null, "energy_above_hull_meV_per_atom": null, "cohesive_energy_eV_per_atom": 1.98, "band_gap_eV": 0.0, "states_at_fermi_level_per_eV_per_atom": 0.98, "unenhanced_sommerfeld_coefficient_mJ_per_K2_per_mol_of_atoms": 2.32, "density_g_per_cm3": 2.46, "volume_Å3_per_atom": 42.85, "magnetic_order": "antiferromagnetic", "kind_of_order_is_decided_in_this_method": true, "net_moment_μB_per_formula_unit": 0.0, "dimensions_of_bonding": 3, "is_polar": false, "nearest_neighbours_Å": {"Ca–Mg": 3.41, "Ba–Mg": 3.8, "Ca–Ca": 3.87}, "neighbours": {"Ba": "4 Mg at 3.80 Å, 6 Ba (2 at 4.09, 2 at 4.27 and 2 at 4.51 Å) and 1 Ca at 4.10 Å", "Ca1": "12 Ca (8 at 3.87, 2 at 4.09 and 2 at 4.27 Å) and 2 Mg at 4.21 Å", "Ca2": "4 Mg at 3.41 Å, 6 Ca (4 at 3.87 and 2 at 4.09 Å) and 1 Ba at 4.10 Å", "Mg": "4 Ca at 3.41 Å and 4 Ba at 3.80 Å"}, "lowest_mixture_of_other_formulas": null, "energy_above_that_mixture_meV_per_atom": null}, "notes_on_the_results": {"notes": ["The hull is built from a list of measured and predicted phases of these elements, in the same method. Most of those were relaxed by a learned potential and then loosely by DFT, which in a few left the potential's cell as it was. Unlike the crystal, the competing phases and elements weren't searched for opposed orders of spins that no one atom holds, which could lower some of them.", "The formation energy is relative to bcc Ba, fcc Ca and hcp Mg. The magnetic state that is counted for Ba may not be the lowest in this method, and a lower one would raise the formation energy.", "The relaxed crystal is itself among the listed phases, one from Alexandria.", "Each spin is spread over several atoms or lies between them. The spin density's absolute value adds up to 1.24 μB per formula unit, and the moments within atomic spheres, without their signs, to 0.20. The state that counts as parallel spins has a net moment of 0.35 μB per formula unit, though part of that state's own spin density is opposed, so that its absolute value adds up to 1.05. DFT often gives a metal weak moments that the real one lacks, so this one's may not be real."]}, "run_times": {"relaxation_and_ground_state": ["The learned potential PET-MAD, first guess at the structure, which DFT may not use (7 atoms): 13 s on 4 vCPUs (AMD EPYC).", "r²SCAN single point, 9 runs (7 atoms): from 14 s (108 k-points, light settings) to 63 s (108 k-points, spin-polarised, light settings) on 4 vCPUs (AMD EPYC), summing to 5.7 min.", "r²SCAN single point, 4 runs (14 atoms, spin-polarised, light settings): from 16 s (70 k-points) to 52 s (98 k-points) on 16 vCPUs (AMD EPYC), summing to 2.2 min.", "r²SCAN relaxation, 3 runs (7 atoms, 6 steps): from 21 s (288 k-points) to 72 s (288 k-points, spin-polarised) on 16 vCPUs (AMD EPYC), summing to 2.2 min.", "r²SCAN single point, 16 runs (spin-polarised): from 25 s (14 atoms, 40 k-points, light settings) to 28 min (14 atoms, 144 k-points) on 4 vCPUs (Intel Xeon), summing to 41 min.", "r²SCAN single point (14 atoms, 144 k-points, spin-polarised): 72 s on 16 vCPUs (Intel Xeon).", "r²SCAN relaxation (14 atoms, 144 k-points, spin-polarised, 4 steps): 62 s on 16 vCPUs (Intel Xeon).", "r²SCAN single point with band energies (14 atoms, 144 k-points, bands at 108 k-points, spin-polarised): 4.7 min on 16 vCPUs (Intel Xeon).", "Together these used 6.2 vCPU-hours."]}}